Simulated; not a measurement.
{"formula": "K2AlF5·H2O", "space_group": "Cmcm", "property": "relaxed structure and formation energy", "method": {"name": "r²SCAN", "program": "dft", "known_error": "On oxides and halides in our tests, it missed measured formation enthalpies by 0.07 eV per atom and volumes by 1% on average. Its competing phases and elements may have used one too. Put on one zero, their energies agreed within 0.13 meV per atom in nine of ten, but about one magnetic run in fifty ended in another state."}, "notes": ["A learned potential took the relaxation's first steps, and DFT finished it. No distortion of lower symmetry was looked for, except any that an order of spins or orbitals brings, so the crystal may be unstable against one.", "The hull is built from a list of measured and predicted phases of these elements, in the same method. Most of those were relaxed by a learned potential and then loosely by DFT, which in a few left the potential's cell as it was.", "A label such as F1 counts that element's sites, in the structure's order.", "Our list of phases has no other structure of this formula, so none was compared.", "The gap in r²SCAN is typically 20 to 30% too narrow, by our tests."], "structure": {"cell": {"a": 9.045, "b": 7.992, "c": 7.489}, "sites": [["K", "8g", 0.2161, 0.2809, 0.25], ["Al", "4a", 0, 0, 0], ["O", "4c", 0, 0.5315, 0.25], ["H", "8f", 0, 0.3938, 0.6474], ["F", "4c", 0, 0.0016, 0.25], ["F", "8e", 0.1967, 0, 0], ["F", "8f", 0, 0.2238, 0.5]], "relaxed_in": "r²SCAN", "before_relaxation": {"source": "a measured one from the Crystallography Open Database", "space_group": "Cmcm", "cell": {"a": 9.2, "b": 8.119, "c": 7.486}, "sites": [["K", "8g", 0.2138, 0.2872, 0.25], ["Al", "4a", 0, 0, 0], ["O", "4c", 0, 0.5364, 0.25], ["H", "8f", 0, 0.403, 0.6566], ["F", "4c", 0, 0.0012, 0.25], ["F", "8e", 0.1922, 0, 0], ["F", "8f", 0, 0.2189, 0.5005]]}}, "values": {"formation_energy_eV_per_atom": -2.854, "energy_above_hull_meV_per_atom": 0, "cohesive_energy_eV_per_atom": 4.42, "band_gap_eV": 7.12, "gap_is_direct": true, "least_direct_gap_eV": 7.12, "density_g_per_cm3": 2.68, "volume_Å3_per_atom": 12.3, "magnetic_order": "none", "dimensions_of_bonding": 3, "is_polar": false, "nearest_neighbours_Å": {"O–H": 0.97, "H–F": 1.75, "Al–F": 1.78, "K–F": 2.68}, "neighbours": {"K": "10 F at 2.68 to 3.18 Å and 2 O at 2.80 and 3.25 Å [distorted KF₁₀O₂ cuboctahedron]", "Al": "6 F (2 at 1.78, 2 at 1.79 and 2 at 1.87 Å) [AlF₆ octahedron]", "O": "2 H at 0.97 Å (104° apart) and 4 K (2 at 2.80 and 2 at 3.25 Å, the nearest two 89° apart)", "H": "1 O at 0.97 Å, facing 1 F at 1.75 Å (O–H···F 167°)", "F1": "2 Al at 1.87 Å (179° apart) and 4 K (2 at 2.97 and 2 at 3.12 Å)", "F2": "1 Al at 1.78 Å and 4 K (2 at 2.68 and 2 at 2.93 Å)", "F3": "1 H at 1.75 Å (bonded to another atom), 1 Al at 1.79 Å and 4 K (2 at 2.75 and 2 at 3.18 Å)"}, "shortest_distances_of_other_pairs_Å": {"K–Al": 3.52, "Al–Al": 3.74, "K–K": 3.83}, "lowest_mixture_of_other_formulas": [{"formula": "K2AlF5", "space_group": "Pnma", "share_of_atoms": 0.727, "formation_energy_eV_per_atom": -3.531, "structure_is_by_analogy": true}, {"formula": "H2O", "space_group": "Cmc2_1", "share_of_atoms": 0.273, "formation_energy_eV_per_atom": -1.045, "structure_is_from": "the Materials Project"}], "energy_above_that_mixture_meV_per_atom": -1}, "measured": ["Measured at an unlisted temperature: a = 9.200 Å, b = 8.119 Å and c = 7.486 Å (Fourquet et al., Journal of Solid State Chemistry, 1989; COD 1000262). The relaxed volume is 3.2% smaller. In the measured cell, the relaxed fractional coordinates put every atom within 0.11 Å of its measured place.", "Measured: volume 12.71 Å³/atom (diffraction)."], "notes_on_the_results": {"notes": ["Through its 6 F, Al shares corners with 2 Al (Al–F–Al 179°). That count leaves out K and O.", "The formation energy is relative to bcc K, fcc Al, O₂ molecules, H₂ molecules and F₂ molecules.", "No moments survive from a start with parallel spins.", "The band gap is direct, at Γ."]}, "run_times": {"relaxation_and_ground_state": ["r²SCAN single point, 2 runs (22 atoms): 15 s (144 k-points) and 20 s (36 k-points, spin-polarised) on 4 vCPUs (AMD EPYC).", "r²SCAN relaxation (22 atoms, 36 k-points, 4 steps): 7 s on 16 vCPUs (AMD EPYC).", "r²SCAN single point with band energies (22 atoms, 36 k-points, bands at 53 k-points): 9 s on 16 vCPUs (AMD EPYC).", "r²SCAN single point with band energies (22 atoms, 36 k-points, bands at 4 k-points): 12 s on 4 vCPUs (AMD EPYC).", "Together these used 7.4 vCPU-minutes."]}}